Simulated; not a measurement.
{"formula": "W2O2(PO4)(P2O7)", "space_group": "P-1", "property": "Bader charges", "method": {"name": "r²SCAN+U (U = 3 eV on W), with Bader's analysis of the density", "program": "our DFT code", "known_error": "In our tests on over 100 crystals, our DFT code's and VASP's mean charges of an element differed by 0.01 e in the median, and by about 0.3 e at most, in perchlorates, where our DFT code's match a calculation with all the electrons."}, "notes": ["Sites are numbered by element in the order of the structure's list, and are given only where an element's atoms differ by 0.05 e or more.", "A Bader charge is not an oxidation state: in a salt it's usually smaller, and in an alloy it also counts how the atoms share the space.", "Our own script averages the atoms' charges, and gives any maximum of the density on a bond between two like atoms of a non-metal or metalloid to those atoms.", "The values leave out spin–orbit coupling.", "The remaining notes are on the crystal's structure and ground state.", "The gap in r²SCAN+U may be too narrow, but a U on Mo or W can also open a gap in a crystal that is really a metal.", "The magnetic orders were compared without spin–orbit coupling, which is strong on W, and can change which is lowest.", "r²SCAN+U can choose the wrong magnetic order, or give one to a crystal that really has none.", "A U can give moments to a compound with one d electron that really has none, as it does the metal SrVO₃, and VO₂, whose ions really pair."], "caution": "The crystal's structure or ground state is in some doubt; see the notes after the results.", "structure": {"cell": {"a": 6.346, "b": 6.907, "c": 12.419, "alpha": 81.45, "beta": 87.1, "gamma": 76.13}, "sites": [["W", "2i", 0.1951, 0.1723, 0.1278], ["W", "2i", 0.2389, 0.1868, 0.6218], ["P", "2i", 0.1347, 0.3782, 0.354], ["P", "2i", 0.2614, 0.9912, 0.8785], ["P", "2i", 0.279, 0.7436, 0.3141], ["O", "2i", 0.0812, 0.8098, 0.3857], ["O", "2i", 0.0943, 0.5019, 0.6395], ["O", "2i", 0.1036, 0.8534, 0.875], ["O", "2i", 0.1614, 0.2135, 0.2784], ["O", "2i", 0.1442, 0.4206, 0.081], ["O", "2i", 0.2182, 0.1691, 0.7899], ["O", "2i", 0.2379, 0.2786, 0.4606], ["O", "2i", 0.237, 0.0645, 0.9901], ["O", "2i", 0.2713, 0.8669, 0.2021], ["O", "2i", 0.2833, 0.5191, 0.2936], ["O", "2i", 0.3297, 0.9354, 0.626], ["O", "2i", 0.4814, 0.7282, 0.3767], ["O", "2i", 0.4916, 0.8559, 0.8712]], "relaxed_in": "r²SCAN+U (U = 3 eV on W)", "starting_structure": "a calculated one from the Alexandria database"}, "values": {"mean_charges_e": {"W": 3.07, "P": 3.91, "O": -1.38}, "charges_of_unlike_sites_e": {"W1": 3.25, "W2": 2.89, "O1": -1.48, "O2": -1.51, "O3": -1.42, "O4": -1.41, "O5": -0.78, "O6": -1.49, "O7": -1.48, "O8": -1.45, "O9": -1.51, "O10": -1.59, "O11": -0.87, "O12": -1.48, "O13": -1.42}, "mean_basin_volumes_Å3": {"W": 9.6, "P": 2.8, "O": 16.2}}, "ground_state": {"method": "r²SCAN+U", "program": "our DFT code", "energy_above_hull_meV_per_atom": 1, "magnetic_order": "ferromagnetic", "kind_of_order_is_decided_in_this_method": false}, "notes_on_the_results": {"notes": ["The basins leave out 9% of the cell, where the density is under 0.001 electrons per bohr³.", "The remaining notes are on the crystal's structure and ground state.", "The magnetic order is undecided, since the lowest states are too close to rank with confidence.", "The gap depends on the order: in r²SCAN+U and on the same k-points, another state, with opposed spins and no net moment, has a gap that is 0.13 eV wider."]}, "run_times": {"this_property": ["Our DFT code, r²SCAN+U single point with Bader charges (36 atoms, 90 k-points, spin-polarised): 87 s on 16 vCPUs (AMD EPYC)."]}}